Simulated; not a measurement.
{"formula": "Sr4As2O", "space_group": "I4/mmm", "property": "point defect", "of": {"defect": "O vacancy"}, "method": {"name": "DD-RSH-CAM supercell at one k-point, with the atoms held where r²SCAN+rVV10 left them after a search in PBEsol, and corrected for its size", "program": "VASP 6.6.1, with our DFT code for the band gap and the permittivities, and pydefect 0.10.1 for the correction", "known_error": "Seven anion vacancies' levels were 0.2 eV from measured ones on average."}, "notes": ["Charges from +2 to 0 were calculated, in a supercell of 56 atoms whose images lie 9.7 Å apart. There, at one mean-value k-point, away from Γ, VASP relaxed five defect structures with PBEsol, and then, with r²SCAN+rVV10, the best at each charge that the defect held. A relaxation stops, often at its first step in the second functional, once it is predicted to gain under 4 meV more in the first or 8 meV in the second, and that gain is counted. One that runs out of steps may have up to 50 meV left. The size correction (after Kumagai and Oba) uses a static permittivity of 25 to 44 by axis.", "In our tests on nine oxides of Zn, Cd or main-group metals, DD-RSH-CAM's gap was always wider than the measured one, by 0.7 eV on average. So this gap may be too wide, and levels may lie nearer one edge or both than is given.", "The remaining notes are on the crystal's structure and ground state.", "The gap in r²SCAN+rVV10 is typically 20 to 30% too narrow, by our tests."], "caution": "Some of these results are doubtful; see the notes after them.", "values": {"host_band_gap_eV": 2.07, "stable_charges": [2, 1, 0], "further_charges_may_be_stable": true, "transition_levels": [{"charges": "+2/+1", "above_valence_band_eV": 0.29, "below_conduction_band_eV": 1.78}, {"charges": "+1/0", "above_valence_band_eV": 1.72, "below_conduction_band_eV": 0.35}]}, "structure": {"cell": {"a": 4.827, "c": 16.284}, "sites": [["Sr", "4c", 0, 0.5, 0], ["Sr", "4e", 0, 0, 0.1731], ["As", "4e", 0, 0, 0.364], ["O", "2a", 0, 0, 0]], "relaxed_in": "r²SCAN+rVV10", "starting_structure": "a calculated one from the Materials Project"}, "ground_state": {"method": "r²SCAN+rVV10", "program": "our DFT code", "energy_above_hull_meV_per_atom": 0, "magnetic_order": "none"}, "notes_on_the_results": {"notes": ["VASP then ran DD-RSH-CAM on three of the defect's structures and on the perfect cell, with the atoms held. Those are the states that were stable in r²SCAN or might become so, and the hybrid hasn't tested any other charge. The valence-band top is the perfect cell's highest level, moved by r²SCAN's step from its k-point to the true top, and the gap of 2.1 eV is DD-RSH-CAM's by our DFT code. DD-RSH-CAM's share of exact exchange falls from 100% at short range to 15% at long range, which is the inverse of the crystal's electronic permittivity, and is half way between at 0.4 Å.", "As the Fermi level rises through the gap, the defect's charge goes from +2 to +1, then 0. (+2/+1) lies 0.29 eV above the valence-band top and 1.78 eV below the conduction-band bottom. (+1/0) lies 1.72 eV above the valence-band top and 0.35 eV below the conduction-band bottom. No negative state was found to be stable in the gap.", "Counting from the valence-band top, the study from r²SCAN+rVV10's energies, in HSE06's gap of 1.8 eV, has (+2/+1) at 0.04 eV; (+1/0) at 1.59 eV. That puts (+2/+1) 1.79 eV and (+1/0) 0.24 eV below HSE06's conduction-band bottom.", "At a charge of +2, its 6 nearest Sr (at first 2.41 to 2.82 Å away) move about 0.15 Å outwards. At a charge of +1, with one unpaired electron and 81% of the atoms' spin on six Sr, its 6 nearest Sr (at first 2.41 to 2.82 Å away) move about 0.1 Å outwards. At a charge of 0, its 6 nearest Sr (at first 2.41 to 2.82 Å away) move about 0.05 Å outwards.", "No run was made at a negative charge, since the search stops where PBEsol shows no level of the defect's own for more electrons, so such a state isn't ruled out. That near the valence-band top, and at so high a charge, (+2/+1) may not lie in the gap at all, given the error of the correction for the cell's size."]}, "run_times": {"this_property": ["Our DFT code, r²SCAN DFPT permittivity and Born charges with their ground state (7 atoms, 72 k-points, further k-points of its own for the field's response): 35 s on 4 vCPUs (AMD EPYC).", "Our DFT code, RPA@r²SCAN dielectric matrix at one q-point with its ground state (7 atoms, 9 k-points, 791 empty bands, 150 eV screening cutoff): 12 s on 16 vCPUs (AMD EPYC).", "Our DFT code, DD-RSH-CAM single point (7 atoms, 75 k-points): 25 s on 16 vCPUs (AMD EPYC).", "Our DFT code, DD-RSH-CAM's screened stand-in single point with band energies (7 atoms, 75 k-points, bands at 1 k-point): 36 s on 16 vCPUs (AMD EPYC).", "Our DFT code, r²SCAN single point, 2 runs (7 atoms): 6 s (75 k-points) and 7 s (243 k-points) on 4 vCPUs (AMD EPYC).", "Our DFT code, r²SCAN single point with band energies, 2 runs (7 atoms, 75 k-points): 6 s (bands at 6 k-points) and 13 s (bands at 39 k-points) on 4 vCPUs (AMD EPYC).", "Our DFT code, HSE06 single point with band energies (7 atoms, 75 k-points, bands at 1 k-point): 24 s on 16 vCPUs (AMD EPYC).", "Our DFT code, r²SCAN single point with band energies (7 atoms, 147 k-points, bands at 4 k-points): 8 s on 4 vCPUs (AMD EPYC).", "Our DFT code, r²SCAN DFPT Γ-point phonons, permittivity and Born charges with their ground state (7 atoms, 72 k-points, further k-points of its own for the field's response): 18 s on 16 vCPUs (AMD EPYC).", "Our DFT code, r²SCAN DFPT Γ-point phonons with their ground state (7 atoms, 392 k-points): 32 s on 16 vCPUs (AMD EPYC).", "pydefect, finite-size charge corrections, 7 runs: 2 to 3 s each on 4 vCPUs (AMD EPYC), summing to 19 s.", "Its runs, timed or not, include those on the perfect crystal, and the semilocal search for the defect's structures."]}}